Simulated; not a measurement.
{"formula": "YCuZn4", "space_group": "Pmma", "property": "Bader charges", "method": {"name": "r²SCAN, with Bader's analysis of the density", "program": "our DFT code", "known_error": "In our tests on over 100 crystals, our DFT code's and VASP's mean charges of an element differed by 0.01 e in the median, and by about 0.3 e at most, in perchlorates, where our DFT code's match a calculation with all the electrons."}, "notes": ["Sites are numbered by element in the order of the structure's list, and are given only where an element's atoms differ by 0.05 e or more.", "A Bader charge is not an oxidation state: in a salt it's usually smaller, and in an alloy it also counts how the atoms share the space.", "Our own script averages the atoms' charges, and gives any maximum of the density on a bond between two like atoms of a non-metal or metalloid to those atoms.", "Electrons between the atoms, as in an electride, count as an atom's unless the density has a maximum there."], "values": {"mean_charges_e": {"Y": 1.64, "Cu": -0.62, "Zn": -0.25}, "charges_of_unlike_sites_e": {"Zn1": -0.08, "Zn2": -0.22, "Zn3": -0.36}, "mean_basin_volumes_Å3": {"Y": 16.1, "Cu": 15.2, "Zn": 16.9}}, "structure": {"cell": {"a": 7.202, "b": 4.01, "c": 6.836}, "sites": [["Y", "2e", 0.25, 0, 0.3768], ["Cu", "2e", 0.25, 0, 0.784], ["Zn", "2a", 0, 0, 0], ["Zn", "2f", 0.25, 0.5, 0.0463], ["Zn", "4j", 0.0607, 0.5, 0.6913]], "relaxed_in": "r²SCAN", "starting_structure": "a calculated one from the Alexandria database"}, "ground_state": {"method": "r²SCAN", "program": "our DFT code", "energy_above_hull_meV_per_atom": 65, "magnetic_order": "none"}, "run_times": {"this_property": ["Our DFT code, r²SCAN single point with Bader charges (12 atoms, 450 k-points): 47 s on 4 vCPUs (Intel Xeon)."]}}